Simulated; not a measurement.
{"material": "Fm-3m ScSe(100) on P6₃/mmc Ho(10-10)", "family": "joints between two conductors", "design": {"substrate": "Ho", "film": "ScSe", "fit": 1}, "method": "One abrupt interface between two stoichiometric slabs in vacuum, at 0 K, with the film strained to the substrate. Indices are on the axes of each space group's standard setting. Each crystal was relaxed beforehand in r²SCAN+rVV10 in VASP. The learned potential PET-MAD ranked its faces and endings, and with D3 chose the arrangement, and but for magnetic metals and some other magnets set the film's thinning and inner displacements and each slab's far face, which DFT holds as they are. r²SCAN+rVV10 in our DFT code (PAW, 480 eV, dipole correction) relaxed up to 6 Å on each side of the interface, and the same atoms of each slab alone, for up to three pairs of endings. The values are those of the pair with the highest work of separation less the cost of its two cuts, which is the potential's less what the bare slabs gain in DFT.", "check_against_measurements": {"summary": "The works were compared with published values for 30 pairs. The 6 pairs of solid elements, whose values rest on estimated surface energies, were 0.27 J/m² off (root mean square), but the 24 of a metal on a carbide, nitride or boride, mostly measured as liquid drops and then raised by 28% (the median by which the solid metals' calculated surface energies exceed their liquids' measured surface tensions), were 1.3 J/m² too high on average, and their differences hardly beat predicting none (1.15 against 1.26 J/m²). The work functions of 41 faces, nearly all of elements, were 0.31 eV off, and 0.11 eV too low on average. Works between other compounds, and the distance, are unchecked. About a fifth of the library was added after this comparison: most of its magnets, ordered alloys and semimetals, every crystal of over 24 atoms, and those with Pr, Nd or a noble gas.", "properties": {"work of separation": {"bar": "missed, with an error in a change of 1.18 J/m², against a bar of 0.45 and 1.44 for predicting no change", "least_change_taken_as_resolved": "1.45 J/m²"}, "contact potential": {"bar": "missed, with an error in a change of 0.41 eV, against a bar of 0.30 and 0.82 for predicting no change", "least_change_taken_as_resolved": "0.45 eV"}}}, "known_limit": "Where our DFT code holds a lanthanide's 4f shell in the core, it uses pslibrary's PAW files with an added f projector. That projector was set by agreement with VASP, so a repeat in VASP isn't wholly independent.", "warnings": ["The 4f electrons of Ho are held in the core, as for a trivalent atom, by pslibrary's PAW files with an added f projector that was set by agreement with VASP.", "Nothing tests how far the two crystals would react in time, or whether this interface could be grown. Other faces, endings or oxygen contents can give very different values."], "substrate": {"formula": "Ho", "space_group": "P6_3/mmc", "lattice_lengths_A": [3.595, 3.595, 5.544], "face": "(10-10)", "cells_in_the_ending": 1, "outer_planes_before_relaxing": "Ho, Ho at 1.0 Å", "bare_work_function_eV": 3.51}, "film": {"formula": "ScSe", "space_group": "Fm-3m", "lattice_lengths_A": [5.454, 5.454, 5.454], "face": "(100)", "cells_in_the_ending": 1, "outer_planes_before_relaxing": "ScSe, ScSe at 2.7 Å", "on_the_relaxed_bare_face": "each element's outermost atom lies at a depth of 0.0 Å for Se and 0.4 Å for Sc", "note": "The lattice lengths are the unstrained crystal's, and the bare levels the strained film's.", "bare_work_function_eV": 3.03}, "fit": "4 cells of ScSe(100) on 3 of Ho(10-10), with [001] along [0001], in 59.8 Å² and 64 atoms; the film is strained by +1.7% and −1.1% in the plane and +0.2% along its normal", "values": {"work_of_separation_J_per_m2": 1.45, "shortest_distance_across_A": 2.78, "contact_potential_eV": -0.49}, "standard_errors": {}, "definitions": {"work_of_separation_J_per_m2": "The energy to part the interface into two relaxed slabs, with the film still strained.", "shortest_distance_across_A": "The shortest distance between an atom of the substrate and one of the film.", "contact_potential_eV": "The film's work function less the substrate's, on the bare faces that join."}, "search": ["the learned potential PET-MAD, with D3's dispersion, relaxed 32 placings, and has a work of separation of 1.56 J/m² for this one", "Ho ends, before relaxing and in one cell of its face, in Ho, Ho at 1.0 Å", "ScSe ends, before relaxing and in one cell of its face, in ScSe, ScSe at 2.7 Å", "the potential has no spin, and was given Y in place of Ho"], "other_endings": [], "bonding": "shortest distance across 2.78 Å (Se–Ho, the film's atom first); contacts within 1.17 times their covalent radii and 0.7 Å of both atoms' shortest: Se–Ho 13.4 per nm² at 2.78–3.50 Å, Sc–Ho 16.7 per nm² at 3.27–3.98 Å", "structure": {"cell_A": [[0.0, 5.544, 0.0], [-10.784, 0.0, 0.0], [0.0, 0.0, 38.4]], "symbols": "Ho Ho Ho Ho Ho Ho Ho Ho Ho Ho Ho Ho Ho Ho Ho Ho Ho Ho Ho Ho Ho Ho Ho Ho Sc Se Sc Se Sc Se Sc Se Sc Se Sc Se Sc Se Sc Se Sc Se Sc Se Sc Se Sc Se Sc Se Sc Se Sc Se Sc Se Sc Se Sc Se Sc Se Sc Se", "substrate_atoms": 24, "positions_from_the_learned_potential_A": [[-5.4, 4.16, 7.27], [-7.2, 1.38, 8.39], [-3.6, 4.16, 10.36], [-5.4, 1.38, 11.46], [-5.41, 4.15, 13.63], [-7.19, 1.39, 14.66], [-3.59, 4.21, 16.69], [-5.3, 1.49, 17.58], [-1.81, 4.16, 7.27], [-3.61, 1.38, 8.39], [-0.01, 4.16, 10.36], [-1.8, 1.38, 11.46], [-1.78, 4.15, 13.62], [-3.6, 1.39, 14.59], [-10.78, 4.13, 16.9], [-1.89, 1.5, 17.59], [-9.0, 4.16, 7.27], [-0.01, 1.38, 8.39], [-7.2, 4.16, 10.36], [-8.99, 1.38, 11.46], [-8.99, 4.17, 13.66], [-0.01, 1.39, 14.66], [-7.2, 4.13, 16.91], [-8.99, 1.2, 17.65], [-3.61, 3.1, 30.78], [-3.61, 0.32, 31.13], [-3.61, 0.32, 28.35], [-3.61, 3.09, 28.21], [-3.61, 3.1, 25.56], [-3.61, 0.33, 25.56], [-3.61, 0.29, 22.7], [-3.61, 3.07, 22.86], [-3.62, 3.11, 20.21], [-3.61, 0.33, 19.86], [-9.01, 3.1, 30.78], [-9.01, 0.32, 31.13], [-9.0, 0.32, 28.35], [-9.0, 3.09, 28.21], [-9.0, 3.1, 25.56], [-9.0, 0.33, 25.56], [-9.0, 0.32, 22.91], [-9.0, 3.1, 22.89], [-9.0, 3.29, 20.23], [-9.0, 0.44, 20.31], [-6.31, 0.32, 30.78], [-6.31, 3.09, 31.13], [-6.31, 3.09, 28.35], [-6.31, 0.32, 28.21], [-6.3, 0.33, 25.56], [-6.3, 3.1, 25.56], [-6.29, 3.07, 22.74], [-6.29, 0.3, 22.91], [-6.35, 0.16, 20.3], [-6.33, 2.99, 19.96], [-0.92, 0.32, 30.78], [-0.92, 3.09, 31.13], [-0.91, 3.09, 28.35], [-0.92, 0.32, 28.21], [-0.91, 0.33, 25.56], [-0.91, 3.1, 25.56], [-0.92, 3.08, 22.74], [-0.93, 0.3, 22.91], [-0.87, 0.16, 20.3], [-0.9, 2.99, 19.98]], "relaxed_positions_A": [[-5.4, 4.16, 7.27], [-7.2, 1.38, 8.39], [-3.6, 4.16, 10.36], [-5.4, 1.38, 11.46], [-5.41, 4.17, 13.61], [-7.2, 1.4, 14.57], [-3.6, 4.26, 16.62], [-5.3, 1.52, 17.45], [-1.81, 4.16, 7.27], [-3.61, 1.38, 8.39], [-0.01, 4.16, 10.36], [-1.8, 1.38, 11.46], [-1.79, 4.17, 13.61], [-3.6, 1.38, 14.53], [-10.76, 4.16, 16.72], [-1.9, 1.52, 17.45], [-9.0, 4.16, 7.27], [-0.01, 1.38, 8.39], [-7.2, 4.16, 10.36], [-8.99, 1.38, 11.46], [-8.99, 4.16, 13.6], [0.0, 1.4, 14.57], [-7.22, 4.16, 16.73], [-8.99, 1.25, 17.51], [-3.62, 3.06, 30.72], [-3.62, 0.28, 31.07], [-3.61, 0.28, 28.29], [-3.62, 3.05, 28.15], [-3.61, 3.06, 25.5], [-3.61, 0.29, 25.5], [-3.61, 0.27, 22.54], [-3.61, 3.03, 22.79], [-3.61, 3.14, 20.13], [-3.61, 0.35, 19.68], [-9.01, 3.06, 30.72], [-9.01, 0.28, 31.07], [-9.01, 0.28, 28.29], [-9.01, 3.05, 28.15], [-9.0, 3.06, 25.5], [-9.0, 0.29, 25.5], [-9.0, 0.26, 22.79], [-9.0, 3.05, 22.83], [-9.0, 3.26, 20.17], [-9.0, 0.43, 20.16], [-6.31, 0.28, 30.72], [-6.31, 3.05, 31.07], [-6.31, 3.05, 28.29], [-6.31, 0.28, 28.15], [-6.31, 0.29, 25.5], [-6.31, 3.06, 25.5], [-6.3, 3.06, 22.63], [-6.29, 0.29, 22.84], [-6.32, 0.1, 20.22], [-6.34, 2.92, 19.85], [-0.92, 0.28, 30.72], [-0.92, 3.05, 31.07], [-0.92, 3.05, 28.29], [-0.92, 0.28, 28.15], [-0.91, 0.29, 25.5], [-0.91, 3.06, 25.5], [-0.92, 3.06, 22.64], [-0.93, 0.29, 22.84], [-0.9, 0.1, 20.22], [-0.88, 2.92, 19.86]], "largest_force_eV_per_A": 0.031}, "run_times": ["structure search with the learned potential PET-MAD and D3 (64 atoms): 71 s on 16 vCPUs (Intel Xeon).", "r²SCAN+rVV10 relaxation of a slab in our DFT code, 3 runs (24 to 64 atoms): 53 to 269 s each on 16 vCPUs (AMD EPYC, Intel Xeon).", "r²SCAN+rVV10 single point of a slab in our DFT code, 3 runs (24 to 64 atoms): 16 to 312 s each on 16 vCPUs (AMD EPYC, Intel Xeon)."]}